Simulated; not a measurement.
{"formula": "Ba2Pt2In3", "space_group": "C2/m", "property": "optical response and colour of a metal", "method": {"name": "r²SCAN", "program": "dft", "known_error": "In our tests on 21 metals, its reflectance near 633 nm missed the measured one by 4 percentage points in the median, but by 19 to 28 in copper, TiN and AuAl₂, and in an earlier test by 38 in VN."}, "notes": ["The spectrum is that of independent particles, without local fields or spin–orbit coupling. The free electrons' damping isn't calculated, but taken as 0.1 eV. The transitions between bands are smeared by 0.1 eV, and their lifetimes, which would smooth peaks and dips, are left out.", "A reflectance is a flat surface's at normal incidence, and the colour is that of its mirror reflection in daylight. They and ε are means over polarisations. The film is free-standing and has that mean ε, and the sunlight is AM1.5G. The sphere is far smaller than the wavelength, and a value for a range is a mean over photon energy.", "The lowest plasmon is taken as the first energy at which ε₁ rises through zero with an ε₂ under 2, or under 5 if that zero is sharp. The strongest peak of energy loss can lie far higher. Over 8 eV ε₁ often grazes zero, so the plasmon can be many eV wide, and another zero could have counted. Its energy hasn't been tested against measurement."], "structure": {"cell": {"a": 11.973, "b": 4.476, "c": 8.152, "beta": 119.68}, "sites": [["Ba", "4i", 0.3613, 0, 0.2283], ["Pt", "4i", 0.3667, 0, 0.7917], ["In", "2a", 0, 0, 0], ["In", "4i", 0.1465, 0, 0.4362]], "relaxed_in": "r²SCAN", "starting_structure": "a calculated one from the Alexandria database"}, "values": {"unscreened_plasma_energy_of_free_electrons_eV": 3.6, "least_unscreened_plasma_energy_over_polarisations_eV": 2.68, "polarisation_of_plasmon_and_onset": "in the direction in which the crystal conducts best", "lowest_plasmon_eV": 10.32, "interband_onset_eV": null, "reflectance_percent": {"450 nm": 45, "550 nm": 52, "633 nm": 57, "650 nm": 57}, "permittivity_at_633_nm": {"ε1": -3.9, "ε2": 19}, "interband_ε2": {"0.5 eV": 41, "0.75 eV": 34, "1 eV": 30, "1.25 eV": 23, "1.5 eV": 19, "2 eV": 17, "3 eV": 9.6, "5 eV": 4.7}, "plasmonic_quality_−ε1/ε2_at_633_nm": 0.21, "colour_CIELAB": {"L*": 78, "a*": 0, "b*": 7, "C*": 7}, "sunlight_absorbed_by_an_opaque_piece_percent": 44, "daylight_through_a_10_nm_film_percent": 30, "width_of_hyperbolic_range_eV": 0.0, "absorption_of_a_small_sphere_in_water_um2_per_um3": {"400 to 700 nm": 21, "700 to 1350 nm": 6.3}, "mean_interband_ε2_from_800_to_2500_nm": 28}, "ground_state": {"method": "r²SCAN", "program": "dft", "energy_above_hull_meV_per_atom": 53, "magnetic_order": "none"}, "notes_on_the_results": {"notes": ["The free electrons' plasma energy is 3.60 eV (4.5 along b, 3.4 nearly perpendicular to the ab plane and 2.7 at 4° from a). The plasmon is given for light polarised in the direction in which the crystal conducts best. With the transitions between bands, the lowest plasmon lies at 10.32 eV, where that polarisation's ε₁ rises through zero and ε₂, with the free electrons' part, is 1.0.", "For light polarised in the direction in which the crystal conducts best, the ε₂ of the transitions between bands is already over 1 at 0.3 eV, the lowest energy that is looked at, so no onset is given. A clear window, in which it stays under 1 just above the plasmon, is looked for only where the plasmon lies under 5 eV.", "At 633 nm, by axis, ε is −7.7 + 17i along b, −3.3 + 17i at 3° from c and −0.81 + 22i nearly perpendicular to the bc plane. Depending on the polarisation, the reflectance runs from 48 to 62%, a contrast of 13 points by the unrounded values.", "The absorption of a small sphere of it in water has no strong, clear peak between 0.5 and 5 eV, but rises to 90 μm² per μm³ by 5 eV. The sphere's plasmon needs ε₁ near −3.5 and a small ε₂.", "From 2.24 eV to 6.53 eV, ε₁ is negative for one polarisation and positive for another, and that is the widest of several such stretches. But to count as hyperbolic it has to be larger in size than ε₂ in both, and no such range is 0.05 eV wide. Within that stretch it comes nearest at 2.94 eV, where ε is −5.6 + 14i at 59° from c and 3.0 + 7.4i at 30° from a."]}, "run_times": {"this_property": ["r²SCAN single point with independent-particle optics (7 atoms, 300 k-points, 122 bands, k·p interpolation between the k-points): 94 s on 4 vCPUs (AMD EPYC)."]}}